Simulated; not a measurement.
{"formula": "AgPdP2O7", "space_group": "C2", "property": "altermagnetism and spin splitting", "method": {"name": "r²SCAN", "program": "dft", "known_error": "Its classing of a given order agreed with a second analysis for all 137 antiferromagnets in our tests, so it is as sure as the calculated order and structure."}, "notes": ["In the calculated order, spins are opposed in all of the Pd–Pd pairs at 4.50 Å and in none at 5.60 Å. The real crystal's pattern can be another.", "The remaining notes are on the crystal's structure and ground state.", "r²SCAN can choose the wrong magnetic order, or give one to a crystal that really has none."], "caution": "The crystal's structure or ground state is in some doubt; see the notes after the results.", "structure": {"cell": {"a": 6.896, "b": 8.82, "c": 4.496, "beta": 104.25}, "sites": [["Ag", "2a", 0, 0, 0], ["Pd", "2a", 0, 0.3873, 0], ["P", "4c", 0.2039, 0.7105, 0.4167], ["O", "2b", 0, 0.7585, 0.5], ["O", "4c", 0.1361, 0.2023, 0.2756], ["O", "4c", 0.1861, 0.5582, 0.2613], ["O", "4c", 0.2418, 0.8448, 0.2242]], "relaxed_in": "r²SCAN", "starting_structure": "a calculated one from the Open Quantum Materials Database"}, "values": {"is_altermagnet": false, "largest_spin_moment_within_a_sphere_μB": 1.12}, "ground_state": {"method": "r²SCAN", "program": "dft", "energy_above_hull_meV_per_atom": 40, "magnetic_order": "antiferromagnetic"}, "notes_on_the_results": {"notes": ["It isn't an altermagnet, since a translation takes one spin's atoms to the other's, which makes the two spins' bands the same at every k-point. None of the orders that were searched is one.", "The remaining notes are on the crystal's structure and ground state.", "Without a U, the gap in r²SCAN of a compound with moments on an open d shell can be several times too narrow."]}}